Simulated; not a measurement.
{"formula": "Tl3Mg2ZnF9", "space_group": "P-3m1", "property": "electric field gradients and quadrupole couplings", "method": {"name": "r²SCAN", "program": "dft", "known_error": "In our tests on 74 crystals, 83 quadrupole couplings of various elements lay typically 10% from the measured ones, and within 25% four times in five, though small ones can be far off."}, "notes": ["The gradients are for atoms at rest. Vzz is the tensor's principal value of largest size. A coupling is the size of eQVzz/h, for the isotope's tabulated quadrupole moment Q (Stone, IAEA, INDC(NDS)-0833, 2021). A site's number counts its element's sites in the structure's order.", "Spin–orbit coupling is left out, which can move the gradients at and beside Tl. In our tests it moved some heavy elements' by next to nothing, and Bi's in Bi₂Se₃ by over half.", "The remaining notes are on the crystal's structure and ground state.", "Without spin–orbit coupling, the gap in r²SCAN of a halide of Tl or Pb is typically about 10% too narrow.", "With spin–orbit coupling a gap in r²SCAN is usually too narrow, so it needn't be nearer the real one than the gap without."], "values": {"sites": {"Tl1": {"Vzz_1e21_V_per_m2": -0.019, "asymmetry": 0.0}, "Tl2": {"Vzz_1e21_V_per_m2": 0.0}, "Mg": {"Vzz_1e21_V_per_m2": 0.02, "asymmetry": 0.0, "isotope": "25Mg", "quadrupole_coupling_size_MHz": 0.094, "highest_NQR_line_MHz": 0.028}, "Zn": {"Vzz_1e21_V_per_m2": -0.1, "asymmetry": 0.0, "Vzz_axis": "along c", "isotope": "67Zn", "quadrupole_coupling_size_MHz": 0.295, "highest_NQR_line_MHz": 0.089}, "F1": {"Vzz_1e21_V_per_m2": 4.8, "asymmetry": 0.02}, "F2": {"Vzz_1e21_V_per_m2": 7.04, "asymmetry": 0.01}}}, "structure": {"cell": {"a": 5.788, "c": 7.091}, "sites": [["Tl", "1a", 0, 0, 0], ["Tl", "2d", "1/3", "2/3", 0.3365], ["Mg", "2d", "1/3", "2/3", 0.8371], ["Zn", "1b", 0, 0, 0.5], ["F", "3e", 0.5, 0, 0], ["F", "6i", 0.1684, 0.8316, 0.6692]], "relaxed_in": "r²SCAN", "starting_structure": "a calculated one from the Alexandria database"}, "ground_state": {"method": "r²SCAN", "program": "dft", "energy_above_hull_meV_per_atom": 1, "magnetic_order": "none"}, "notes_on_the_results": {"notes": ["At Tl2, Vzz is under 0.005 in size, and is counted as zero.", "We haven't compared a gradient at Tl1 with measurement, so the known error doesn't cover it."]}, "run_times": {"this_property": ["r²SCAN single point with electric field gradients (15 atoms, 243 k-points): 20 s on 4 vCPUs (Intel Xeon)."]}}